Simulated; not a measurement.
{"formula": "C17H16N2O4", "space_group": "P-1", "property": "refractive index and optical absorption", "method": {"name": "r²SCAN+rVV10 by independent particles, moved to HSE06's gap, without excitons, local fields, phonons or spin–orbit coupling", "program": "dft", "known_error": "In our tests on three crystals of molecules or rare-gas atoms the refractive index was 6 to 9% too high, partly because their relaxed cells are denser than the measured ones."}, "notes": ["Local fields, which are strong in a molecule or a molecular ion, would lower the index most along its bonds, and can halve the birefringence, though they hardly changed a carbonate's.", "The onsets rest on HSE06's gap, which is too narrow in such crystals, and leave out excitons, which lower a real edge and so take back much of that error, or reverse it. In our two tests, that gap lay 0.3 and 0.4 eV above the measured edge of absorption.", "Coordinates of k are in the reciprocal axes of the conventional cell.", "The remaining notes are on the crystal's structure and ground state.", "In a crystal of molecules, the gap in r²SCAN+rVV10 was typically 35 to 45% narrower than by G₀W₀ in our tests."], "structure": {"cell": {"a": 6.761, "b": 8.201, "c": 13.348, "alpha": 95.03, "beta": 92.18, "gamma": 102.75}, "sites": [["C", "2i", -0.0119, 0.2422, 0.4578], ["C", "2i", 0.0359, 0.6334, 0.6159], ["C", "2i", 0.079, 0.3984, 0.7503], ["C", "2i", 0.1114, 0.5703, 0.2715], ["C", "2i", 0.1191, 0.0524, 0.3522], ["C", "2i", 0.1326, 0.4539, 0.3386], ["C", "2i", 0.1923, 0.6391, 0.9787], ["C", "2i", 0.2265, 0.6019, 0.6383], ["C", "2i", 0.2478, 0.4848, 0.7051], ["C", "2i", 0.2412, 0.0546, 0.1037], ["C", "2i", 0.3042, -0.0078, 0.3309], ["C", "2i", 0.386, 0.7445, 0.9498], ["C", "2i", 0.4008, 0.8259, 0.8661], ["C", "2i", 0.4135, 0.084, 0.7215], ["C", "2i", 0.4288, -0.0022, 0.2525], ["C", "2i", 0.431, 0.245, 0.9881], ["C", "2i", 0.4529, 0.1344, 0.6289], ["H", "2i", -0.0058, -0.0533, 0.3651], ["H", "2i", 0.0156, 0.305, 0.5344], ["H", "2i", 0.0654, 0.6497, 0.9287], ["H", "2i", 0.0969, 0.3097, 0.8035], ["H", "2i", 0.0731, 0.1103, 0.2871], ["H", "2i", 0.1511, 0.8564, 0.544], ["H", "2i", 0.1287, 0.1181, 0.9728], ["H", "2i", 0.2024, 0.5077, 0.9735], ["H", "2i", 0.1621, 0.6753, 0.0563], ["H", "2i", 0.2436, 0.6363, 0.2361], ["H", "2i", 0.2805, 0.4289, 0.3561], ["H", "2i", 0.2706, 0.8191, 0.8149], ["H", "2i", 0.2924, 0.1058, 0.7674], ["H", "2i", 0.3588, 0.671, 0.604], ["H", "2i", 0.3962, 0.462, 0.7241], ["H", "2i", 0.3759, 0.1958, 0.5766], ["O", "2i", 0.0808, 0.9617, 0.1232], ["O", "2i", 0.158, 0.1696, 0.4401], ["O", "2i", 0.3763, 0.9097, 0.4031], ["O", "2i", 0.4204, 0.3159, 0.9117], ["N", "2i", 0.2569, 0.1423, 0.0208], ["N", "2i", 0.4195, 0.0787, 0.1635]], "relaxed_in": "r²SCAN+rVV10", "starting_structure": "a measured one from the Crystallography Open Database"}, "values": {"refractive_index_at_long_wavelengths": 1.74, "electronic_permittivity": 3.02, "refractive_index_at_589_nm": 1.78, "refractive_index_at_589_nm_by_polarisation": {"at 39° from b": 1.56, "at 4° from a": 1.81, "at 33° from c": 1.95}, "birefringence_at_long_wavelengths": 0.349, "birefringence_at_589_nm": 0.395, "abbe_number": 24, "onset_of_direct_absorption_at_1_per_μm_eV": 4.25, "onset_above_band_gap_eV": 0.09, "onset_of_direct_absorption_at_10_per_μm_eV": 4.29, "direct_absorption_at_589_nm_per_μm": 0, "efficiency_of_an_ideal_solar_cell_0.5_μm_thick_by_direct_absorption_percent": 0.0}, "ground_state": {"method": "r²SCAN+rVV10", "program": "dft", "energy_above_hull_meV_per_atom": 221, "magnetic_order": "none"}, "notes_on_the_results": {"notes": ["Every transition is moved up by 0.85 eV, which makes the least direct gap 4.22 eV, as in HSE06. The band gap in HSE06 is 4.16 eV, and without phonons nothing is absorbed between the two.", "The transition across r²SCAN+rVV10's least direct gap, at the zone-boundary point k = (0.5, −0.5, 0.5), is forbidden or nearly so: its Kane energy 2|p|²/m is under 0.01 eV. The first transition at that point whose mean Kane energy is 1 eV or more lies 1.54 eV higher. But absorption is strong just above that gap, so the transition across the least direct gap doesn't describe the edge.", "Some polarisation reaches 1 per μm at 4.24 eV, and at 5.02 eV all of them do, a spread of 0.79 eV. The first polarisation lies at 44° from c and the last at 41° from a, 68° apart. In between, the strongest absorption falls back to 0.24 per μm, at 4.65 eV.", "Up to 11 eV, the mean ε₂, smoothed by 0.1 eV, has 6 peaks, of which the lowest in energy and the most prominent are 1.6 at 4.5 eV, 1.8 at 5.0 eV, 4.5 at 6.1 eV and 2.3 at 7.0 eV.", "The remaining notes are on the crystal's structure and ground state.", "Its volume ends 9% smaller and its cell's b ends 8% shorter than in the measured structure from which it began. The calculation leaves out thermal and zero-point expansion."]}, "run_times": {"this_property": ["HSE06 single point with band energies (78 atoms, 8 k-points, bands at 4 k-points): 42 s on 32 vCPUs (Intel Xeon).", "r²SCAN+rVV10 single point with independent-particle optics (78 atoms, 24 k-points, 298 bands, k·p interpolation between the k-points): 45 s on 16 vCPUs (AMD EPYC).", "r²SCAN+rVV10 single point with independent-particle optics (78 atoms, 24 k-points, 1 k-point for the optics, 107 empty bands): 39 s on 16 vCPUs (AMD EPYC).", "Together these used 45 vCPU-minutes."]}}